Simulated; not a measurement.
{"formula": "LaNi3Ge2", "space_group": "P6_3/mmc", "property": "optical response and colour of a metal", "method": {"name": "r²SCAN", "program": "dft", "known_error": "In our tests on 21 metals, its reflectance near 633 nm missed the measured one by 4 percentage points in the median, but by 19 to 28 in copper, TiN and AuAl₂, and in an earlier test by 38 in VN."}, "notes": ["The spectrum is that of independent particles, without local fields or spin–orbit coupling. The free electrons' damping isn't calculated, but taken as 0.1 eV. The transitions between bands are smeared by 0.1 eV, and their lifetimes, which would smooth peaks and dips, are left out.", "A reflectance is a flat surface's at normal incidence, and the colour is that of its mirror reflection in daylight. They and ε are means over polarisations. The film is free-standing and has that mean ε, and the sunlight is AM1.5G. The sphere is far smaller than the wavelength, and a value for a range is a mean over photon energy.", "r²SCAN misplaces the f levels of La, so the transitions from or to them are unreliable.", "The lowest plasmon is taken as the first energy at which ε₁ rises through zero with an ε₂ under 2, or under 5 if that zero is sharp. The strongest peak of energy loss can lie far higher. Over 8 eV ε₁ often grazes zero, so the plasmon can be many eV wide, and another zero could have counted. Its energy hasn't been tested against measurement."], "values": {"unscreened_plasma_energy_of_free_electrons_eV": 4.63, "least_unscreened_plasma_energy_over_polarisations_eV": 3.65, "polarisation_of_plasmon_and_onset": "across c", "lowest_plasmon_eV": 14.84, "interband_onset_eV": null, "reflectance_percent": {"450 nm": 48, "550 nm": 47, "633 nm": 51, "650 nm": 51}, "permittivity_at_633_nm": {"ε1": -0.81, "ε2": 15}, "interband_ε2": {"0.5 eV": 64, "0.75 eV": 37, "1 eV": 24, "1.25 eV": 16, "1.5 eV": 14, "2 eV": 14, "3 eV": 9.0, "5 eV": 7.7}, "plasmonic_quality_−ε1/ε2_at_633_nm": 0.05, "colour_CIELAB": {"L*": 75, "a*": 2, "b*": 1, "C*": 3}, "sunlight_absorbed_by_an_opaque_piece_percent": 43, "daylight_through_a_10_nm_film_percent": 32, "width_of_hyperbolic_range_eV": 0.0, "absorption_of_a_small_sphere_in_water_um2_per_um3": {"400 to 700 nm": 21, "700 to 1350 nm": 7.3}, "mean_interband_ε2_from_800_to_2500_nm": 28}, "structure": {"cell": {"a": 4.032, "c": 13.778}, "sites": [["La", "2b", 0, 0, 0.25], ["Ni", "2a", 0, 0, 0], ["Ni", "4f", "1/3", "2/3", 0.0725], ["Ge", "4f", "1/3", "2/3", 0.5995]], "relaxed_in": "r²SCAN", "starting_structure": "a calculated one from the Alexandria database"}, "ground_state": {"method": "r²SCAN", "program": "dft", "energy_above_hull_meV_per_atom": 11, "magnetic_order": "none"}, "notes_on_the_results": {"notes": ["The free electrons' plasma energy is 4.63 eV (5.0 across c and 3.7 along c). The plasmon is given for light polarised across c, where the crystal conducts best. That polarisation's ε₁ first rises through zero at 2.34 eV, but with an ε₂ of 11 that is too damped to count as a plasmon. The lowest zero that is sharp, or has little loss, is the plasmon at 14.84 eV.", "Up to 8 eV, the mean ε₂ of the transitions between bands has a local peak of 9.3 at 4.6 eV. For light polarised across c, the ε₂ of the transitions between bands is already over 1 at 0.3 eV, the lowest energy that is looked at, so no onset is given. A clear window, in which it stays under 1 just above the plasmon, is looked for only where the plasmon lies under 5 eV.", "At 633 nm, by axis, ε is −2.7 + 13i across c and 2.9 + 19i along c.", "The absorption of a small sphere of it in water has no strong, clear peak between 0.5 and 5 eV, but rises to 52 μm² per μm³ by 5 eV. The sphere's plasmon needs ε₁ near −3.5 and a small ε₂.", "From 1.20 eV to 2.32 eV, ε₁ is negative for one polarisation and positive for another, and that is the widest of several such stretches. But to count as hyperbolic it has to be larger in size than ε₂ in both, and no such range is 0.05 eV wide. Within that stretch it comes nearest at 1.68 eV, where ε is −4.8 + 14i across c and 5.7 + 17i along c."]}, "run_times": {"this_property": ["r²SCAN single point with independent-particle optics (12 atoms, 484 k-points, 209 bands, k·p interpolation between the k-points): 2.4 min on 4 vCPUs (AMD EPYC)."]}}